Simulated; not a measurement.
{"formula": "V2CoNiIr2Al2", "space_group": "P-4m2", "property": "relaxed structure and formation energy", "method": {"name": "r²SCAN", "program": "dft", "known_error": "On magnetic metals in our tests, it missed measured formation enthalpies by 0.08 eV per atom and volumes by 2% on average. Its competing phases and elements may have used any of our builds. Put on one zero, their energies agreed within 0.13 meV per atom in nine of ten, but about one magnetic run in fifty ended in another state."}, "notes": ["A learned potential took the relaxation's first steps, and DFT finished it. No distortion of lower symmetry was looked for, except any that an order of spins or orbitals brings, so the crystal may be unstable against one.", "The values with spin–orbit coupling rest on a further run, with no atom moved and the spins started along c. All the others leave it out.", "The hull is built from a list of measured and predicted phases of these elements, in the same method. Most of those were relaxed by a learned potential and then loosely by DFT, which in a few left the potential's cell as it was.", "In our tests the cohesive energies of 22 transition metals missed by 0.4 eV per atom on average, and a compound carries its elements' errors in proportion.", "The states at the Fermi level are averaged over about 0.1 eV.", "A label such as Ir1 counts that element's sites, in the structure's order.", "Our list of phases has no other structure of this formula, so none was compared.", "r²SCAN puts the magnetic metals Cr, Fe and Co too low in energy beside many of their compounds, so one that has been made can seem unstable, most of all where that element is among its competing phases. In our tests, the formation energies of CoSb, Co₂P, Zr₂Co, HfCo₂, FeGe, FeSi and Cr₃Si lay about 0.1 to 0.2 eV per atom above measured ones, but those of Pt's alloys with Cr or Fe (CrPt₃, FePt, FePt₃ and Fe₃Pt) lay about as far below.", "r²SCAN can give a metal moments that are too large, or that the real one lacks, and can choose the wrong order."], "structure": {"cell": {"a": 4.142, "c": 6.044}, "sites": [["V", "2g", 0, 0.5, 0.2455], ["Co", "1a", 0, 0, 0], ["Ni", "1c", 0.5, 0.5, 0.5], ["Ir", "1b", 0.5, 0.5, 0], ["Ir", "1d", 0, 0, 0.5], ["Al", "2g", 0, 0.5, 0.7499]], "relaxed_in": "r²SCAN", "before_relaxation": {"source": "a calculated one from the Open Quantum Materials Database", "space_group": "P-4m2", "cell": {"a": 4.203, "c": 5.947}, "sites": [["V", "2g", 0, 0.5, 0.2494], ["Co", "1a", 0, 0, 0], ["Ni", "1c", 0.5, 0.5, 0.5], ["Ir", "1b", 0.5, 0.5, 0], ["Ir", "1d", 0, 0, 0.5], ["Al", "2g", 0, 0.5, 0.75]]}}, "values": {"formation_energy_eV_per_atom": -0.642, "energy_above_hull_meV_per_atom": 19, "cohesive_energy_eV_per_atom": 5.66, "band_gap_eV": 0.0, "states_at_fermi_level_per_eV_per_atom": 0.52, "unenhanced_sommerfeld_coefficient_mJ_per_K2_per_mol_of_atoms": 1.23, "density_g_per_cm3": 10.54, "volume_Å3_per_atom": 12.96, "magnetic_order": "ferromagnetic", "kind_of_order_is_decided_in_this_method": true, "net_moment_μB_per_formula_unit": 4.08, "formation_energy_with_spin_orbit_eV_per_atom": -0.637, "band_gap_with_spin_orbit_eV": 0.0, "states_at_fermi_level_with_spin_orbit_per_eV_per_atom": 0.52, "dimensions_of_bonding": 3, "is_polar": false, "nearest_neighbours_Å": {"V–Co": 2.55, "V–Ir": 2.55, "Ir–Al": 2.56, "Ni–Al": 2.56}, "neighbours": {"V": "2 Co at 2.55 Å, 4 Ir (2 at 2.55 and 2 at 2.58 Å), 2 Ni at 2.58 Å and 6 Al (4 at 2.93, 1 at 2.99 and 1 at 3.05 Å)", "Co": "4 V at 2.55 Å, 4 Al at 2.56 Å and 4 Ir at 2.93 Å", "Ni": "4 Al at 2.56 Å, 4 V at 2.58 Å and 4 Ir at 2.93 Å", "Ir1": "4 V at 2.55 Å, 4 Al at 2.56 Å and 4 Co at 2.93 Å", "Ir2": "4 Al at 2.56 Å, 4 V at 2.58 Å and 4 Ni at 2.93 Å", "Al": "2 Ni at 2.56 Å, 4 Ir at 2.56 Å, 2 Co at 2.56 Å and 6 V (4 at 2.93, 1 at 2.99 and 1 at 3.05 Å)"}, "lowest_mixture_of_other_formulas": [{"formula": "CoIr5Al6", "space_group": "Cmmm", "share_of_atoms": 0.429, "formation_energy_eV_per_atom": -0.97, "structure_is_from": "Alexandria"}, {"formula": "V3Ir", "space_group": "Pm-3n", "share_of_atoms": 0.286, "formation_energy_eV_per_atom": -0.563, "structure_is_from": "the Materials Project"}, {"formula": "VNi6Al", "space_group": "P4/mmm", "share_of_atoms": 0.167, "formation_energy_eV_per_atom": -0.349, "structure_is_by_analogy": true}, {"formula": "Co2VAl", "space_group": "Fm-3m", "share_of_atoms": 0.059, "formation_energy_eV_per_atom": -0.439, "structure_is_from": "the Materials Project"}, {"formula": "Co", "share_of_atoms": 0.059}], "energy_above_that_mixture_meV_per_atom": 19}, "notes_on_the_results": {"notes": ["The formation energy is relative to bcc V, ferromagnetic fcc Co (lower in r²SCAN than its usual form), ferromagnetic fcc Ni, fcc Ir and fcc Al."]}, "run_times": {"relaxation_and_ground_state": ["The learned potential PET-OMat, first guess at the structure, which DFT may not use (8 atoms): 11 s on 4 vCPUs (AMD EPYC).", "r²SCAN single point, 11 runs: from 11 s (8 atoms, 294 k-points, light settings) to 61 s (16 atoms, 144 k-points, spin-polarised, light settings) on 4 vCPUs (AMD EPYC), summing to 4.8 min.", "r²SCAN single point, 6 runs (16 atoms, spin-polarised): from 17 s (150 k-points, light settings) to 51 s (147 k-points, light settings) on 16 vCPUs (AMD EPYC), summing to 2.8 min.", "r²SCAN relaxation, 4 runs (spin-polarised): from 17 s (8 atoms, 392 k-points, 5 steps) to 90 s (16 atoms, 243 k-points, 9 steps) on 16 vCPUs (AMD EPYC), summing to 3.2 min.", "r²SCAN single point (8 atoms, 294 k-points, spin-polarised, light settings): 35 s on 4 vCPUs (AMD EPYC).", "r²SCAN single point with band energies (8 atoms, 864 k-points, bands at 207 k-points, spin-polarised): 24 s on 16 vCPUs (AMD EPYC).", "r²SCAN single point with density of states (8 atoms, 245 k-points, 1,960-point k-mesh for the density of states, spin-polarised): 14 s on 16 vCPUs (AMD EPYC).", "r²SCAN+SOC single point with density of states (8 atoms, 245 k-points, 1,960-point k-mesh for the density of states): 33 s on 16 vCPUs (AMD EPYC).", "Together these used 2.3 vCPU-hours."]}}